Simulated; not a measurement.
{"formula": "Sr6Mg7", "space_group": "R-3m", "property": "electric field gradients and quadrupole couplings", "method": {"name": "r²SCAN", "program": "dft", "known_error": "In our tests on 74 crystals, 83 quadrupole couplings of various elements lay typically 10% from the measured ones, and within 25% four times in five, though small ones can be far off."}, "notes": ["The gradients are for atoms at rest. Vzz is the tensor's principal value of largest size. A coupling is the size of eQVzz/h, for the isotope's tabulated quadrupole moment Q (Stone, IAEA, INDC(NDS)-0833, 2021). A site's number counts its element's sites in the structure's order."], "caution": "Some of these results are doubtful; see the notes after them.", "values": {"sites": {"Sr1": {"Vzz_1e21_V_per_m2": -4.79, "asymmetry": 0.0, "isotope": "87Sr", "quadrupole_coupling_size_MHz": 35.3, "highest_NQR_line_MHz": 5.89}, "Sr2": {"Vzz_1e21_V_per_m2": 1.6, "asymmetry": 0.0, "isotope": "87Sr", "quadrupole_coupling_size_MHz": 11.8, "highest_NQR_line_MHz": 1.97}, "Sr3": {"Vzz_1e21_V_per_m2": 3.73, "asymmetry": 0.0, "isotope": "87Sr", "quadrupole_coupling_size_MHz": 27.5, "highest_NQR_line_MHz": 4.58}, "Mg1": {"Vzz_1e21_V_per_m2": -0.07, "asymmetry": 0.0, "Vzz_axis": "along c", "isotope": "25Mg", "quadrupole_coupling_size_MHz": 0.342, "highest_NQR_line_MHz": 0.103}, "Mg2": {"Vzz_1e21_V_per_m2": -0.31, "asymmetry": 0.74, "Vzz_axis": "at right angles to c", "isotope": "25Mg", "quadrupole_coupling_size_MHz": 1.49, "highest_NQR_line_MHz": 0.413}}}, "structure": {"cell": {"a": 6.622, "c": 36.831}, "sites": [["Sr", "6c", 0, 0, 0.1688], ["Sr", "6c", 0, 0, 0.3464], ["Sr", "6c", 0, 0, 0.447], ["Mg", "3a", 0, 0, 0], ["Mg", "18h", 0.1654, 0.8346, 0.9282]], "relaxed_in": "r²SCAN", "starting_structure": "a calculated one from the Alexandria database"}, "ground_state": {"method": "r²SCAN", "program": "dft", "energy_above_hull_meV_per_atom": 57, "magnetic_order": "none"}, "notes_on_the_results": {"notes": ["At Mg1, a coarser mesh of k-points changes the gradient by 53%.", "At Mg2, a coarser mesh of k-points changes the gradient by 8%.", "At Sr1, Sr2 and Sr3, a coarser mesh of k-points may change the gradient by up to a quarter, or by 0.04 × 10²¹ V/m² where it is small."]}, "run_times": {"this_property": ["r²SCAN single point with electric field gradients, 2 runs (13 atoms): 7 s (242 k-points) and 11 s (400 k-points) on 16 vCPUs (AMD EPYC)."]}}